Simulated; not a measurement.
{"formula": "MgCr2V2S8", "space_group": "Imm2", "property": "a calculation that gave no result", "of": {"calculation": "a fit to the energies of spin orders", "settings": {"transition": "Curie"}}, "method": {"name": "a fit to the energies of spin orders, for the crystal as relaxed in r²SCAN", "program": "The DFT code for the ground state"}, "notes": ["The remaining notes are on the crystal's structure and ground state.", "r²SCAN can choose the wrong magnetic order, or give one to a crystal that really has none."], "caution": "The crystal's structure or ground state is in some doubt; see the notes after the results.", "structure": {"cell": {"a": 6.93, "b": 7.131, "c": 9.887}, "sites": [["Mg", "2a", 0, 0, 0], ["Cr", "4d", 0, 0.2447, 0.3695], ["V", "4c", 0.217, 0, 0.6018], ["S", "4c", 0.2405, 0, 0.3719], ["S", "4c", 0.2734, 0, 0.853], ["S", "4d", 0, 0.2437, 0.6154], ["S", "4d", 0, 0.2818, 0.1286]], "relaxed_in": "r²SCAN", "starting_structure": "a calculated one from the Materials Project"}, "ground_state": {"method": "r²SCAN", "program": "dft", "energy_above_hull_meV_per_atom": 45, "magnetic_order": "ferromagnetic"}, "notes_on_the_results": {"notes": ["The calculation in r²SCAN gave no ordering temperature. The couplings were to be fitted to the energies of collinear orders. 13 runs were made, in cells of up to 26 atoms, of which 4 are left out, for moments that changed their sizes or directions. The k-meshes have 36 to 72 points. That leaves too few to fix the couplings, so there are no values. Spins that turn over or change size with their order don't follow a Heisenberg model.", "The remaining notes are on the crystal's structure and ground state.", "Calculated moments can open a gap as narrow as this crystal's in one that is really a metal, as r²SCAN's do in TaSe₂, though a real gap may also be wider."]}, "run_times": {"this_calculation": ["r²SCAN single point, 9 runs (spin-polarised): from 10 s to 33 s (both of those: 26 atoms, 36 k-points) on 16 vCPUs (AMD EPYC), summing to 2.9 min.", "r²SCAN single point, 4 runs (13 atoms, 72 k-points, spin-polarised): 20 to 37 s each on 4 vCPUs (AMD EPYC), summing to 1.9 min.", "Together these used 53 vCPU-minutes."]}}